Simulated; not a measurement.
{"formula": "C11H12AgBrN2", "space_group": "P-1", "property": "band gap", "method": {"name": "HSE06, without phonons or spin–orbit coupling, but for the values that name the coupling", "program": "dft", "known_error": "In our tests on 80 compounds of Cu or Ag, HSE06 missed the measured gap by 0.35 eV on average, and was usually too narrow."}, "notes": ["HSE06's band edges were sought on its k-mesh, at points where the ground state's bands lie at or near their edges, and where its own levels pointed to a narrower gap. So a place that symmetry doesn't fix is usually taken from those bands, and is only rough.", "Coordinates of k are in the reciprocal axes of the conventional cell."], "values": {"band_gap_eV": 3.87, "gap_type": "indirect", "valence_top_at": "zone-boundary point k = (0, 0.5, 0)", "conduction_bottom_at": "near k = (0.46, 0.6, 0.28)", "least_direct_gap_eV": 4.05, "least_direct_gap_at": "zone-boundary point k = (0, 0.5, 0)", "band_gap_with_spin_orbit_eV": 3.85}, "structure": {"cell": {"a": 6.232, "b": 8.533, "c": 11.716, "alpha": 68.21, "beta": 85.33, "gamma": 69.84}, "sites": [["Ag", "1a", 0, 0, 0], ["Ag", "1d", 0.5, 0, 0], ["C", "2i", 0.0364, 0.2814, 0.5315], ["C", "2i", 0.099, 0.7971, 0.6565], ["C", "2i", 0.1306, 0.1354, 0.3839], ["C", "2i", 0.1313, 0.7513, 0.9816], ["C", "2i", 0.1458, 0.5728, 0.2034], ["C", "2i", 0.1732, 0.843, 0.7555], ["C", "2i", 0.1927, 0.6507, 0.5085], ["C", "2i", 0.1976, 0.1744, 0.4778], ["C", "2i", 0.26, 0.6904, 0.6017], ["C", "2i", 0.2623, 0.4511, 0.0342], ["C", "2i", 0.2656, 0.5254, 0.9099], ["N", "2i", 0.181, 0.5909, 0.0757], ["N", "2i", 0.1838, 0.7086, 0.8797], ["H", "2i", -0.0353, 0.6354, 0.2149], ["H", "2i", 0.0539, 0.97, 0.7578], ["H", "2i", 0.091, 0.31, 0.6048], ["H", "2i", 0.1996, 0.431, 0.2608], ["H", "2i", 0.2554, 0.0496, 0.343], ["H", "2i", 0.2452, 0.6387, 0.2296], ["H", "2i", 0.3077, 0.3124, 0.0951], ["H", "2i", 0.3178, 0.4628, 0.8426], ["H", "2i", 0.3189, 0.5683, 0.4661], ["H", "2i", 0.342, 0.8574, 0.7383], ["H", "2i", 0.3758, 0.1211, 0.5104], ["H", "2i", 0.4396, 0.6399, 0.6313], ["Br", "2i", 0.4877, 0.1572, 0.7745]], "relaxed_in": "r²SCAN+rVV10", "starting_structure": "a measured one from the Crystallography Open Database"}, "ground_state": {"method": "r²SCAN+rVV10", "program": "dft", "energy_above_hull_meV_per_atom": 204, "band_gap_eV": 2.99, "magnetic_order": "none"}, "notes_on_the_results": {"notes": ["The gap with spin–orbit coupling is HSE06's, less the 0.02 eV that the coupling takes from the gap in r²SCAN on this structure.", "The remaining notes are on the crystal's structure and ground state.", "Its volume ends 6% smaller than in the measured structure from which it began. The calculation leaves out thermal and zero-point expansion."]}, "run_times": {"this_property": ["HSE06 single point with band energies (54 atoms, 24 k-points, bands at 5 k-points): 20 s on 32 vCPUs (AMD EPYC).", "r²SCAN single point, 2 runs (54 atoms): 9 s (24 k-points) and 30 s (90 k-points) on 16 vCPUs (Intel Xeon).", "r²SCAN single point with band energies, 2 runs (54 atoms, 24 k-points): 11 s (bands at 52 k-points) and 28 s (bands at 111 k-points) on 16 vCPUs.", "r²SCAN+SOC single point with band energies (54 atoms, 24 k-points, with a search for the band edges over many further k-points): 24 s on 16 vCPUs (Intel Xeon).", "Together these used 38 vCPU-minutes.", "Of these, the runs added for a study of the band edges with spin–orbit coupling (methods run: r²SCAN, r²SCAN+SOC) used 27 vCPU-minutes.", "A calculation may also rest on runs that weren't added for it."]}}